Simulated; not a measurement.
{"formula": "Al2SbAs", "space_group": "P-4m2", "property": "point defect", "of": {"defect": "Sm on Al's site"}, "method": {"name": "HSE06 supercell at one k-point, with the atoms relaxed from where r²SCAN+rVV10 left them after a search in PBEsol, and corrected for its size, with r²SCAN+rVV10's changes of energy in a larger supercell of 96 atoms, with the 4f electrons of Sm held in the core, as many as Sm³⁺ has", "program": "VASP 6.6.1, with our DFT code for the band gap and the permittivities, and pydefect 0.10.1 for the correction", "known_error": "This sort of defect wasn't checked systematically, but donors' levels deeper than 0.1 eV were 0.3 eV from measured ones on average, and anion vacancies' 0.5 eV; any level at which the 4f shell of Sm gains or loses an electron is missing, and so is any charge that needs one; those tests had no larger supercell and no relaxation in the hybrid."}, "notes": ["Charges from +2 to −2 were calculated, in a supercell of 48 atoms whose images lie 11.1 Å apart. There, at one mean-value k-point, away from Γ, VASP relaxed 22 defect structures with PBEsol, and then, with r²SCAN+rVV10, the best at each charge that the defect held. A relaxation stops, often at its first step in the second functional, once it is predicted to gain under 4 meV more in the first or 8 meV in the second, and that gain is counted. One that runs out of steps may have up to 50 meV left. The size correction (after Kumagai and Oba) uses a static permittivity of 11.0 to 11.2 by axis.", "The 4f electrons of Sm are held in the core, so any band edge, level or trapping that they would bring is left out.", "An electron that might trap itself beside it wasn't sought. Only the nearest neighbours are listed, so longer bonds may be left out.", "The remaining notes are on the crystal's structure and ground state.", "Without spin–orbit coupling, a narrow gap in r²SCAN+rVV10 of a compound of Sb, Te, Hg or Tl can be too wide as well as too narrow.", "With spin–orbit coupling a gap in r²SCAN+rVV10 is usually too narrow, so it needn't be nearer the real one than the gap without."], "structure": {"cell": {"a": 4.177, "c": 5.92}, "sites": [["Al", "2g", 0, 0.5, 0.2692], ["Sb", "1a", 0, 0, 0], ["As", "1c", 0.5, 0.5, 0.5]], "relaxed_in": "r²SCAN+rVV10", "starting_structure": "an ordered model of a disordered alloy, made by putting other elements into a structure from the Materials Project or the Crystallography Open Database and relaxing it with the learned potential PET-OMat"}, "values": {"host_band_gap_eV": 1.38, "stable_charges": [0], "transition_levels": []}, "ground_state": {"method": "r²SCAN+rVV10", "program": "our DFT code", "energy_above_hull_meV_per_atom": 37, "magnetic_order": "none"}, "repeats": [{"of": "the study of a defect in HSE06", "report": ["Our DFT code repeated one HSE06 run for each charge that counts (but not −2, far from stable in VASP), on the structure that was picked from VASP's runs, with other PAW files. Counting from the valence-band top, it has (+1/0) at 0.01 eV, where VASP has no level in the gap. VASP's values are in brackets. The relaxations, the gap, the step from the supercell's k-point to the true valence-band top and the permittivity weren't repeated. Our DFT code's orbitals weren't examined, so VASP's runs decide which states count. The larger supercell wasn't repeated, so our DFT code's energies are the first one's, with the changes that VASP found in the larger. The f projector that our DFT code uses for Sm was set by agreement with VASP, so this repeat isn't wholly independent.", "VASP finds no acceptor level, and the states that our DFT code repeated give none."], "run_times": {"this_calculation": ["Our DFT code, HSE06 single point, 4 runs (48 atoms, 1 k-point): from 2.5 min to 5.6 min (spin-polarised, charged cell) on 16 vCPUs, summing to 16 min.", "Our DFT code, HSE06 single point (48 atoms, 1 k-point): 39 s on 16 vCPUs (AMD EPYC).", "pydefect, finite-size charge corrections, 3 runs: 2 s each on 4 vCPUs (AMD EPYC), summing to 6 s.", "Our DFT code, r²SCAN+rVV10 single point with band energies (4 atoms, 245 k-points, bands at 26 k-points): 8 s on 4 vCPUs (AMD EPYC).", "Together these used 4.4 vCPU-hours."]}}], "notes_on_the_results": {"notes": ["VASP then relaxed the perfect cell and five of the defect's structures in HSE06, on the same lattice but without dispersion forces. The perfect cell's atoms moved by up to 0.01 Å, which gained 0.01 eV, and the defect's structures were given the same moves beforehand. The valence-band top is the perfect cell's highest level, moved by r²SCAN's step from its k-point to the true top. The gap of 1.38 eV is HSE06's by our DFT code on r²SCAN's structure, plus the 0.05 eV by which relaxing widened it at the cell's k-point. These values leave out spin–orbit coupling, which narrows the ground state's gap by 0.17 eV.", "With r²SCAN+rVV10, VASP also relaxed the states that are stable or nearly so in a larger supercell, of 96 atoms whose images lie 14.5 Å apart, and corrected them likewise. That changed their energies by +0.01 eV at +1 and +0.11 eV at 0. HSE06 wasn't run in that cell, and its energies at those charges are given the same changes.", "The defect is neutral at every Fermi level, with no level found in the gap. No positive state was found to be stable in the gap (though the crossing (+1/0) lies only 0.01 eV inside the valence band). No negative state was found to be stable in the gap (though the crossing (0/−1) lies only 0.37 eV inside the conduction band).", "Counting from the valence-band top, the study from r²SCAN+rVV10's energies, in HSE06's gap of 1.33 eV on r²SCAN's structure, has no level in the gap.", "At a charge of 0, it has 2 As at 2.79 Å and 2 Sb at 2.94 to 2.97 Å, where Al had 2 As at 2.50 Å and 2 Sb at 2.62 Å, and lies 0.3 Å off the site.", "At a charge of +2 it can rearrange, but the best such structure that was found misses being stable by 0.13 eV where it comes nearest: it has 2 As at 2.78 Å and 2 Sb at 3.04 to 3.12 Å, where Al had 2 As at 2.50 Å and 2 Sb at 2.62 Å, and lies 0.6 Å off the site, and one Sb atom has moved 1.0 Å away from the defect's site.", "The defect's own relaxation in HSE06 gained 0.04 eV at +2, 0.08 eV at +1, 0.08 eV at 0, 0.03 eV at −1 and 0.03 eV at −2."]}, "run_times": {"this_property": ["Our DFT code, r²SCAN single point, 2 runs (4 atoms): 5 s (96 k-points) and 9 s (392 k-points) on 4 vCPUs (AMD EPYC).", "Our DFT code, r²SCAN single point with band energies, 3 runs (4 atoms): from 5 s (96 k-points, bands at 78 k-points) to 5 s (245 k-points, bands at 4 k-points) on 4 vCPUs (AMD EPYC), summing to 15 s.", "Our DFT code, HSE06 single point with band energies (4 atoms, 245 k-points, bands at 4 k-points): 29 s on 16 vCPUs (AMD EPYC).", "Our DFT code, r²SCAN DFPT Γ-point phonons, permittivity and Born charges with their ground state (4 atoms, 216 k-points, 1,000-point k-mesh for the density and further k-points of its own for the field's response): 54 s on 4 vCPUs (AMD EPYC).", "pydefect, finite-size charge corrections, 35 runs: 2 to 3 s each on 4 vCPUs, summing to 84 s.", "Its runs, timed or not, include those on the perfect crystal, and the semilocal search for the defect's structures."]}}